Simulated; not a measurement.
{"formula": "Ce5Mg8Ge8", "space_group": "C2/m", "property": "magnetic ground state among collinear orders", "method": {"name": "r²SCAN", "program": "dft", "known_error": "On compounds of Ce, Yb and the actinides in our tests, it told rightly whether a magnet has a net moment or is an antiferromagnet in 29 of 41, and gave moments to 30 of 43 that have no magnetic order. Its competing phases and elements may have used any of our builds. Put on one zero, their energies agreed within 0.13 meV per atom in nine of ten, but about one magnetic run in fifty ended in another state."}, "notes": ["The moments are spins alone, and a site's is that within a sphere whose radius is about 0.4 of its atom's shortest bond.", "A label such as Ce1 counts that element's sites, in the structure's order.", "The polarisation is averaged over about 0.1 eV.", "r²SCAN leaves the 4f electron of trivalent Ce at the Fermi level, which can make an insulator a metal. A partly filled 4f shell has several states in r²SCAN, and a calculation can end in one that is up to 0.1 eV per atom above the lowest.", "r²SCAN can give a metal moments that are too large, or that the real one lacks, and can choose the wrong order.", "The moment on Ce is the spin alone, without the orbital moment, which opposes the spin and is usually larger."], "caution": "Some of these results are doubtful; see the notes after them.", "values": {"magnetic_order": "ferromagnetic", "kind_of_order_is_decided_in_this_method": false, "net_moment_μB_per_formula_unit": 5.63, "magnetisation_T": 0.13, "site_moments_μB": {"Ce1": 1.02, "Ce2": 1.05, "Ce3": 1.08}, "spin_polarisation_at_fermi_level_percent": 77, "list_of_orders": [{"order": "spins opposed in none of the Ce3–Ce3 pairs at 3.65 Å, half of the Ce2–Ce3 pairs at 4.04 Å and half of the Ce1–Ce2 pairs at 4.43 Å", "energy_meV_per_magnetic_atom": -5.7}, {"order": "spins opposed in none of the Ce3–Ce3 pairs at 3.65 Å, none of the Ce2–Ce3 pairs at 4.04 Å and half of the Ce1–Ce2 pairs at 4.43 Å", "energy_meV_per_magnetic_atom": -5.1}, {"order": "parallel spins", "energy_meV_per_magnetic_atom": 0}, {"order": "spins opposed in all of the Ce3–Ce3 pairs at 3.65 Å, all of the Ce2–Ce3 pairs at 4.04 Å and half of the Ce1–Ce2 pairs at 4.43 Å", "energy_meV_per_magnetic_atom": 2.4}]}, "structure": {"cell": {"a": 16.585, "b": 4.519, "c": 13.287, "beta": 92.21}, "sites": [["Ce", "2a", 0, 0, 0], ["Ce", "4i", 0.3956, 0, 0.25], ["Ce", "4i", 0.4051, 0, 0.5651], ["Mg", "4i", 0.0744, 0, 0.2504], ["Mg", "4i", 0.1998, 0, 0.568], ["Mg", "4i", 0.2839, 0, 0.7711], ["Mg", "4i", 0.3193, 0, 0.9958], ["Ge", "4i", 0.0361, 0, 0.5881], ["Ge", "4i", 0.1617, 0, 0.8915], ["Ge", "4i", 0.2242, 0, 0.3633], ["Ge", "4i", 0.438, 0, 0.8492]], "relaxed_in": "r²SCAN", "starting_structure": "a calculated one from the Materials Project"}, "ground_state": {"method": "r²SCAN", "program": "dft", "energy_above_hull_meV_per_atom": 2}, "notes_on_the_results": {"notes": ["By their coarse meshes of k-points, the list's energies can be several meV off.", "The magnetic order is undecided, since the lowest states are too close to rank with confidence. One of them has a net moment of 1.0 μB per formula unit, and the values are for another.", "This is the lowest state found from 38 collinear starts. The list's distances and energies, per Ce, are from rougher runs with fewer k-points, on one structure close to the final one. With the two compared states relaxed and with the full k-points, the best other state lies 3.5 meV per Ce higher. The list leaves out further states, from +2.5 up."]}}